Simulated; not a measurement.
{"formula": "BP", "space_group": "P6_3mc", "property": "second-order optical susceptibility", "method": {"name": "r²SCAN perturbation theory to third order, for the electrons at low frequency with the ions held", "program": "The DFT code, with our own scripts for the figures over directions", "known_error": "In our tests on CdTe, ZnGeP₂, GaAs and ZnO, whose gaps in r²SCAN are under 1.5 eV, the largest entries were 1.2, 1.2, 1.35 and 3.2 times those measured with infrared light (ZnO's by Zu et al., arXiv:2304.14532), and a smaller entry was far rougher."}, "notes": ["The response has local fields but no excitons, and keeps r²SCAN's own gap, which is about 1.4 eV on its k-mesh, though a mesh can miss the band edges.", "d is half of χ⁽²⁾, in Voigt's notation with x along a and z along c. Symmetry, and Kleinman's at low frequency, gives the entries that aren't listed, and all change sign in the inverted crystal.", "A powder's d is Kurtz and Perry's root mean square over orientations, which ignores phase matching. The largest d is a size, without its sign.", "The remaining notes are on the crystal's structure and ground state.", "A real form can lie above another if it is made at high pressure or temperature. DFT can also misrank two forms, as r²SCAN puts rutile above anatase, and hcp Co above bcc.", "The gap in r²SCAN is typically 20 to 30% too narrow, by our tests."], "values": {"powder_d_pm_per_V": 4.31, "largest_d_with_pump_and_harmonic_polarised_alike_pm_per_V": 5.11, "light_polarised_for_that_d": "along c", "d_pm_per_V": {"d33": -5.11, "d31": 4.51}, "refractive_indices_for_light_polarised": {"across c": 2.916, "along c": 3.004}, "miller_ratio_pm_per_V": 0.01}, "measured": ["Measured on BP (F-43m): refractive index 3.34 (at 458 nm, 298 K, Brewster angle).", "Measured on BP (F-43m): refractive index 3.32 (at 488 nm, 298 K, Brewster angle).", "Measured on BP (zincblende, F-43m): refractive index 3.1 (visible range).", "Measured on BP (zincblende, F-43m): refractive index 3.1 (300 K).", "Measured on BP (F-43m): refractive index 3.1 (at 589 nm)."], "structure": {"cell": {"a": 3.191, "c": 5.295}, "sites": [["B", "2b", "1/3", "2/3", 0], ["P", "2b", "1/3", "2/3", 0.3742]], "relaxed_in": "r²SCAN", "starting_structure": "a calculated one from the Materials Project"}, "ground_state": {"method": "r²SCAN", "program": "dft", "energy_above_hull_meV_per_atom": 14, "magnetic_order": "none"}, "notes_on_the_results": {"notes": ["Miller's ratio is the powder's d over the cube of the mean linear susceptibility. The run bounds its own numerical error at 0.06 pm/V in an entry of d.", "The remaining notes are on the crystal's structure and ground state.", "The crystal lies 14 meV per atom above another structure of this formula, a measured one (COD 1541726) in space group F-43m."]}, "run_times": {"this_property": ["r²SCAN DFPT Raman tensors and χ⁽²⁾ with their ground state (4 atoms, 245 k-points, 1,568-point k-mesh for the field's response in a reduced basis): 46 s on 16 vCPUs (AMD EPYC)."]}}